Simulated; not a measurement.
{"formula": "Sn2P2Se6", "space_group": "P2_1/c", "property": "an insulator's quasiparticle gap, with spin–orbit coupling", "method": {"name": "G₀W₀ with spin–orbit coupling, starting from the crystal as relaxed in r²SCAN+rVV10", "program": "dft", "run_in": "G₀W₀ with spin–orbit coupling", "as_run": ["G₀W₀ from r²SCAN, by the DFT code, on the structure that r²SCAN+rVV10 relaxed in the DFT code, with the screening's full dependence on frequency and without phonons. Each band edge is then moved as spin–orbit coupling moves it in r²SCAN."], "by_quantity": ["band gap, least direct gap: G₀W₀ from r²SCAN, plus r²SCAN's shift by spin–orbit coupling"], "in_general": "One step of many-body perturbation theory corrects the band edges, usually r²SCAN's. With elements beyond Ni, each then moves as spin–orbit coupling moves it in r²SCAN. Excitons and phonons are left out. On 23 heavy-atom crystals it missed measured gaps by 0.2 eV on average and 0.9 at worst, mostly too wide. Beyond those, CsF's was 0.8 too narrow. Copper's filled d levels make gaps about 1 eV too narrow, probably partly because our basis is incomplete. The DFT code calculates the quasiparticle levels, and r²SCAN's with and without the coupling. Our own scripts extrapolate the first in plane waves and k-points, interpolate them onto the crystal's denser bands, and add the coupling's effect.", "caveats": ["No parameter was fitted to measurement, but r²SCAN is G₀W₀'s usual start here because it came nearest to measured gaps in tests, which may have included this crystal."]}, "notes": ["G₀W₀ from r²SCAN, by the DFT code, on the structure that r²SCAN+rVV10 relaxed in the DFT code, with the screening's full dependence on frequency and without phonons. Each band edge is then moved as spin–orbit coupling moves it in r²SCAN."], "caution": "Some of these results are doubtful; see the notes after them.", "structure": {"cell": {"a": 6.852, "b": 7.673, "c": 11.909, "beta": 124.36}, "sites": [["Sn", "4e", 0.2482, 0.128, 0.2891], ["P", "4e", 0.1224, 0.6062, 0.0673], ["Se", "4e", 0.1048, 0.1881, 0.9412], ["Se", "4e", 0.2912, 0.6985, 0.9646], ["Se", "4e", 0.3783, 0.0065, 0.7669]], "relaxed_in": "r²SCAN+rVV10", "starting_structure": "a measured one from the Crystallography Open Database"}, "values": {"band_gap_by_G₀W₀_plus_r²SCAN's_shift_by_spin–orbit_coupling_in_eV": 1.95, "least_direct_gap_by_G₀W₀_plus_r²SCAN's_shift_by_spin–orbit_coupling_in_eV": 2.09, "excess_of_the_least_direct_gap_over_the_band_gap_by_G₀W₀_plus_r²SCAN's_shift_by_spin–orbit_coupling_in_eV": 0.15}, "notes_on_the_results": {"notes": ["Band gap in G₀W₀, with spin–orbit coupling: 1.95 eV, indirect, from a point near k = (0, 0.3, 0) to a point near k = (0.42, 0, −0.75). The least direct gap is 2.09 eV, at a point near k = (0.43, 0.02, −0.7). Here k is in the reciprocal axes of the conventional cell. Without the coupling the band gap is 1.98 eV. The steps and the error that follow are of that gap.", "In r²SCAN without rVV10, G₀W₀'s two edge states lie 1.38 eV apart. With bare exact exchange in place of r²SCAN's exchange and correlation they would lie 6.2 eV apart, so screening takes back 4.2 eV. The quasiparticles' weights Z are 0.77 at the top and 0.78 at the bottom.", "Convergence: 16 k-points, with the screening and the empty bands cut off at 100 eV, give an unconverged 1.80 eV. Extrapolating the mesh, from 4 and 16 points, changes that by 0.00 eV. Extrapolating the basis, by runs with harder PAW files and cutoffs of up to 260 eV on a coarser mesh, and by a remainder that is fitted to higher cutoffs in small cells, changes it by +0.18 eV. An edge lies between the mesh's points, where the correction is interpolated. The numerical error is about ±0.06 eV, mostly from the basis."], "on_the_method": {"caveats": ["An edge lies between the mesh's points, where the correction is interpolated. The numerical error is about ±0.06 eV, mostly from the basis."], "uncertainty_of_the_calculation": {"band gap": "0.06 eV"}}}, "run_times": {"this_calculation": ["G₀W₀@r²SCAN quasiparticle energies with their ground state, 3 runs (20 atoms): from 54 s (2 k-points, 1,308 bands, 100 eV screening cutoff) to 88 s (4 k-points, 1,308 bands, 100 eV screening cutoff) on 4 vCPUs (AMD EPYC), summing to 3.7 min.", "G₀W₀@r²SCAN quasiparticle energies with their ground state, 2 runs (20 atoms): 49 s (16 k-points, 1,308 bands, 100 eV screening cutoff) and 2.5 min (2 k-points, 5,070 bands, 260 eV screening cutoff) on 60 vCPUs (AMD EPYC).", "G₀W₀@r²SCAN quasiparticle energies with their ground state (20 atoms, 2 k-points, 2,637 bands, 165 eV screening cutoff): 36 s on 16 vCPUs (AMD EPYC).", "r²SCAN+rVV10 single point with band energies, 2 runs (20 atoms, 24 k-points): 14 s (bands at 2 k-points) and 16 s (bands at 4 k-points) on 4 vCPUs (AMD EPYC).", "r²SCAN single point (20 atoms, 24 k-points): 20 s on 4 vCPUs (AMD EPYC).", "r²SCAN single point (20 atoms, 72 k-points): 13 s on 16 vCPUs (AMD EPYC).", "r²SCAN single point with band energies, 3 runs (20 atoms, 24 k-points): from 14 s (bands at 44 k-points) to 22 s (bands at 71 k-points) on 16 vCPUs (AMD EPYC), summing to 52 s.", "r²SCAN single point with band energies (20 atoms, 24 k-points, bands at 4 k-points): 14 s on 4 vCPUs (AMD EPYC).", "r²SCAN+SOC single point with band energies (20 atoms, 24 k-points, with a search for the band edges over many further k-points): 31 s on 16 vCPUs (AMD EPYC).", "Together these used 4.2 vCPU-hours."]}}